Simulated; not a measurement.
{"formula": "LaRhGeN", "space_group": "P4/nmm", "property": "orbital make-up of the electronic states", "method": {"name": "r²SCAN, with Löwdin's projections of the states", "program": "our DFT code", "known_error": "In our tests on 61 crystals, our DFT code and VASP agreed within 0.05 eV on a centre and 1 point on a share nine times in ten, but another choice of orbitals often changes a share by 10 to 60% of itself, and typically moves a centre by 0.1 eV, or by 0.3 for an early metal's d and 0.7 for a metal's p."}, "notes": ["Our DFT code projects the states on free atoms' orbitals, made orthogonal by Löwdin's method, and our own script averages over energy, so counts and shares are approximate.", "A shell's centre is the mean energy of the middle 80% of its filled states, over all its element's atoms, and its marks are the means around their 10% and 90% points. Its count includes its share of the bonds, so a formally empty shell has one too.", "What a shell has below the lowest energy that is counted, as in the 2s bands of N, O and F, is left out, so its count can be short.", "Energies are from the Fermi level, and states are counted down to −12 eV, or −17 for Ge 4s. A shell may have gaps between its marks, so its centre is a mean and needn't be a level. Weight in a distant band can pull a mark far out, and the centre too.", "Densities of states are of both spins, and are converged to about 5%, except beside narrow peaks and in dips. Those at the Fermi level are averaged over about 0.1 eV, so beside a steep edge they take in its tail.", "The rest of the states lies in shells that aren't named, such as most elements' outer s, or in no orbital, as between the atoms. Most metals' empty p shells aren't projected on, so their neighbours' counts and shares take in part of that weight.", "The d shell of La is wide enough to take in part of the neighbours' states, so its weight in the filled states and at the Fermi level can be too high.", "The f shell of La is empty in the free atom, so its count is mixed in from other states, and its weight in the filled states and at the Fermi level depends much on the projection."], "values": {"filled_shells": {"La 5d": {"electrons_per_atom": 1.6, "centre_eV": -3.22, "lower_mark_eV": -6.1, "upper_mark_eV": -0.6}, "La 4f": {"electrons_per_atom": 0.2, "centre_eV": -2.42, "lower_mark_eV": -5.0, "upper_mark_eV": -0.3}, "Rh 4d": {"electrons_per_atom": 8.4, "centre_eV": -2.86, "lower_mark_eV": -5.1, "upper_mark_eV": -1.2}, "Ge 4s": {"electrons_per_atom": 1.2, "centre_eV": -9.12, "lower_mark_eV": -12.9, "upper_mark_eV": -4.6}, "Ge 4p": {"electrons_per_atom": 2.3, "centre_eV": -3.97, "lower_mark_eV": -5.9, "upper_mark_eV": -1.1}, "N 2p": {"electrons_per_atom": 4.0, "centre_eV": -3.43, "lower_mark_eV": -5.1, "upper_mark_eV": -2.0}}, "states_at_the_fermi_level_per_eV_per_atom": 0.33, "mean_states_per_eV_per_atom_in_ranges_from_the_fermi_level": {"−1.5 to 0 eV": 0.38, "−0.3 to 0 eV": 0.46, "0 to 0.3 eV": 0.3, "0 to 1.5 eV": 0.37}, "shares_at_the_fermi_level_percent": {"Rh 4d": 29, "La 5d": 26, "Ge 4p": 17, "N 2p": 11, "La 4f": 6, "Ge 4s": 4, "the rest": 7}, "states_at_the_fermi_level_per_eV_per_atom_of_its_element": {"La 5d": 0.35, "La 4f": 0.077, "Rh 4d": 0.39, "Ge 4s": 0.059, "Ge 4p": 0.23, "N 2p": 0.15}}, "structure": {"origin_choice": 2, "cell": {"a": 4.028, "c": 8.535}, "sites": [["La", "2c", 0.25, 0.25, 0.3457], ["Rh", "2a", 0.75, 0.25, 0], ["Ge", "2c", 0.25, 0.25, 0.845], ["N", "2c", 0.25, 0.25, 0.622]], "relaxed_in": "r²SCAN", "starting_structure": "a calculated one from the Alexandria database"}, "ground_state": {"method": "r²SCAN", "program": "our DFT code", "energy_above_hull_meV_per_atom": 0, "magnetic_order": "none"}, "notes_on_the_results": {"notes": ["Within 1.5 eV of the Fermi level the density of states, per eV and atom and averaged over about 0.1 eV, is highest (0.64) at the lower end of that range. Within 1.5 eV of the Fermi level it is lowest (0.17) at −0.65 eV."]}, "run_times": {"this_property": ["Our DFT code, r²SCAN single point with density of states (8 atoms, 324 k-points, 2,048-point k-mesh for the density of states): 34 s on 4 vCPUs (AMD EPYC)."]}}